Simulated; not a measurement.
{"formula": "K5NaI6", "space_group": "C2/m", "property": "Bader charges", "method": {"name": "r²SCAN+rVV10, with Bader's analysis of the density", "program": "our DFT code", "known_error": "In our tests on over 100 crystals, our DFT code's and VASP's mean charges of an element differed by 0.01 e in the median, and by about 0.3 e at most, in perchlorates, where our DFT code's match a calculation with all the electrons."}, "notes": ["A Bader charge is not an oxidation state: in a salt it's usually smaller, and in an alloy it also counts how the atoms share the space.", "Our own script averages the atoms' charges, and gives any maximum of the density on a bond between two like atoms of a non-metal or metalloid to those atoms.", "The values leave out spin–orbit coupling.", "The remaining notes are on the crystal's structure and ground state.", "The gap of a halide in r²SCAN+rVV10 is typically 25 to 35% too narrow, by our tests.", "With spin–orbit coupling a gap in r²SCAN+rVV10 is usually too narrow, so it needn't be nearer the real one than the gap without."], "structure": {"cell": {"a": 8.468, "b": 14.659, "c": 8.459, "beta": 109.53}, "sites": [["K", "2a", 0, 0, 0], ["K", "4g", 0, 0.329, 0], ["K", "4h", 0, 0.1655, 0.5], ["Na", "2d", 0, 0.5, 0.5], ["I", "4i", 0.2627, 0, 0.7432], ["I", "8j", 0.2396, 0.3402, 0.7406]], "relaxed_in": "r²SCAN+rVV10", "starting_structure": "a calculated one from the Alexandria database"}, "values": {"mean_charges_e": {"K": 0.82, "Na": 0.88, "I": -0.83}, "mean_basin_volumes_Å3": {"K": 22.6, "Na": 11.1, "I": 61.7}}, "ground_state": {"method": "r²SCAN+rVV10", "program": "our DFT code", "energy_above_hull_meV_per_atom": 8, "magnetic_order": "none"}, "run_times": {"this_property": ["Our DFT code, r²SCAN+rVV10 single point with Bader charges (12 atoms, 100 k-points): 22 s on 16 vCPUs (Intel Xeon)."]}}